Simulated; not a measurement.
{"formula": "RbBiCrCl6", "space_group": "C2", "property": "band gap", "method": {"name": "HSE06, without phonons or spin–orbit coupling, but for the values that name the coupling", "program": "dft", "known_error": "In our tests on 44 magnetic insulators of 3d metals, HSE06 missed the measured gap, mostly an edge of absorption, by 0.7 eV on average, and was usually too wide."}, "notes": ["The least direct gap is taken within one spin.", "Excitations within a partly filled d shell can absorb light far below this gap.", "That is with the moments along c, and is only an estimate, since a magnet's band edges may be other states in the two methods.", "Coordinates of k are in the reciprocal axes of the conventional cell.", "The remaining notes are on the crystal's structure and ground state.", "r²SCAN+U+rVV10 can choose the wrong magnetic order, or give one to a crystal that really has none."], "caution": "The crystal's structure or ground state is in some doubt; see the notes after the results.", "values": {"band_gap_eV": 3.18, "gap_type": "indirect, but nearly direct", "valence_top_at": "zone-boundary point k = (0, 0, 0.5)", "conduction_bottom_at": "zone-boundary point k = (0, 1, 0.5)", "least_direct_gap_eV": 3.2, "least_direct_gap_at": "zone-boundary point k = (0, 1, 0.5)", "band_gap_with_spin_orbit_eV": 2.97, "sizes_of_the_largest_moments_within_atomic_spheres_μB": {"Cr": 3.46}}, "structure": {"cell": {"a": 6.974, "b": 11.622, "c": 6.962, "beta": 92.7}, "sites": [["Rb", "2a", 0, 0, 0], ["Bi", "2b", 0, 0.3382, 0.5], ["Cr", "2b", 0, 0.6759, 0.5], ["Cl", "4c", 0.1258, 0.5294, 0.7141], ["Cl", "4c", 0.169, 0.8205, 0.6951], ["Cl", "4c", 0.1878, 0.1971, 0.738]], "relaxed_in": "r²SCAN+U+rVV10 (U = 1 eV on Cr)", "starting_structure": "a calculated one from the Alexandria database"}, "ground_state": {"method": "r²SCAN+U+rVV10", "program": "dft", "energy_above_hull_meV_per_atom": 51, "band_gap_eV": 1.59, "band_gap_with_spin_orbit_eV": 1.38, "magnetic_order": "ferromagnetic", "kind_of_order_is_decided_in_this_method": false}, "notes_on_the_results": {"notes": ["Both edges belong to the majority spin.", "The gap with spin–orbit coupling is HSE06's, less the 0.21 eV that the coupling takes from the gap in r²SCAN+U+rVV10 on this structure.", "The remaining notes are on the crystal's structure and ground state.", "The magnetic order is undecided, since the lowest states are too close to rank with confidence.", "The gap depends on the order: in r²SCAN+U+rVV10 and on the same k-points, another state, with opposed spins and no net moment, has a gap that is 0.11 eV wider."]}, "run_times": {"this_property": ["HSE06 single point with band energies (9 atoms, 3×3×3 k-mesh, bands at 5 k-points, spin-polarised): 26 s on 16 vCPUs (Intel Xeon)."]}}